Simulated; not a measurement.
{"formula": "Pd2Pt7GaSb2", "space_group": "Cmmm", "property": "relaxed structure and formation energy", "method": {"name": "r²SCAN", "program": "our DFT code", "known_error": "On alloys and other crystals with few anions or none in our tests, it missed measured formation enthalpies by 0.05 eV per atom and volumes by 1.5% on average. Its competing phases and elements may have used any of our builds. Put on one zero, their energies agreed within 0.13 meV per atom in nine of ten, but about one magnetic run in fifty ended in another state."}, "notes": ["A learned potential took the relaxation's first steps, and DFT finished it. No distortion of lower symmetry was looked for, except any that an order of spins or orbitals brings, so the crystal may be unstable against one.", "The values with spin–orbit coupling rest on a further run, with no atom moved. All the others leave it out. In our tests on six compounds, our DFT code and VASP differed by 0.01 eV per atom on average in the coupling's effect on the formation energy.", "The hull is built from a list of measured and predicted phases of these elements, in the same method. Most of those were relaxed by a learned potential and then loosely by DFT, which in a few left the potential's cell as it was.", "In our tests the cohesive energies of 22 transition metals missed by 0.4 eV per atom on average, and a compound carries its elements' errors in proportion.", "The states at the Fermi level are averaged over about 0.1 eV.", "A label such as Pt1 counts that element's sites, in the structure's order.", "Our list of phases has no other structure of this formula, so none was compared."], "values": {"formation_energy_eV_per_atom": -0.294, "energy_above_hull_meV_per_atom": 79, "cohesive_energy_eV_per_atom": 4.95, "band_gap_eV": 0.0, "states_at_fermi_level_per_eV_per_atom": 0.71, "unenhanced_sommerfeld_coefficient_mJ_per_K2_per_mol_of_atoms": 1.67, "density_g_per_cm3": 15.9, "volume_Å3_per_atom": 16.46, "magnetic_order": "none", "formation_energy_with_spin_orbit_eV_per_atom": -0.266, "band_gap_with_spin_orbit_eV": 0.0, "states_at_fermi_level_with_spin_orbit_per_eV_per_atom": 0.68, "dimensions_of_bonding": 3, "is_polar": false, "nearest_neighbours_Å": {"Pt–Pt": 2.66, "Pt–Sb": 2.67, "Pt–Ga": 2.74, "Pd–Sb": 2.76}, "neighbours": {"Pd": "4 Sb (2 at 2.76 and 2 at 2.82 Å) and 6 Pt (4 at 2.81 and 2 at 2.82 Å)", "Pt1": "8 Pt at 2.74 Å and 4 Ga (2 at 2.75 and 2 at 2.81 Å) [cuboctahedron]", "Pt2": "4 Pt (1 at 2.66, 2 at 2.75 and 1 at 2.95 Å), 2 Sb at 2.67 Å and 2 Pd at 2.82 Å", "Pt3": "6 Pt (2 at 2.74, 2 at 2.75 and 2 at 2.81 Å), 2 Ga at 2.74 Å, 2 Pd at 2.81 Å and 2 Sb at 3.00 Å [cuboctahedron]", "Ga": "12 Pt (8 at 2.74, 2 at 2.75 and 2 at 2.81 Å) [cuboctahedron]", "Sb": "6 Pt (2 at 2.67 and 4 at 3.00 Å) and 4 Pd (2 at 2.76 and 2 at 2.82 Å)"}, "shortest_distances_of_other_pairs_Å": {"Pd–Pd": 3.93, "Ga–Ga": 3.93, "Sb–Sb": 3.93}, "lowest_mixture_of_other_formulas": [{"formula": "Pt5Sb2", "space_group": "Cmcm", "share_of_atoms": 0.365, "formation_energy_eV_per_atom": -0.302, "structure_is_by_analogy": true}, {"formula": "Pt3Ga", "space_group": "P4/mbm", "share_of_atoms": 0.333, "formation_energy_eV_per_atom": -0.48, "structure_is_from": "the Materials Project"}, {"formula": "Pd8Sb3", "space_group": "R-3c", "share_of_atoms": 0.229, "formation_energy_eV_per_atom": -0.45, "structure_is_from": "the Materials Project"}, {"formula": "Pt", "share_of_atoms": 0.073}], "energy_above_that_mixture_meV_per_atom": 79}, "structure": {"cell": {"a": 5.496, "b": 5.612, "c": 12.812}, "sites": [["Pd", "4k", 0, 0, 0.3059], ["Pt", "2a", 0, 0, 0], ["Pt", "4j", 0, 0.2367, 0.5], ["Pt", "8m", 0.25, 0.25, 0.1493], ["Ga", "2b", 0.5, 0, 0], ["Sb", "4l", 0, 0.5, 0.3267]], "relaxed_in": "r²SCAN", "before_relaxation": {"source": "a calculated one from the Alexandria database", "space_group": "Cmmm", "cell": {"a": 5.546, "b": 5.654, "c": 12.912}, "sites": [["Pd", "4k", 0, 0, 0.3067], ["Pt", "2a", 0, 0, 0], ["Pt", "4j", 0, 0.2373, 0.5], ["Pt", "8m", 0.25, 0.25, 0.15], ["Ga", "2b", 0.5, 0, 0], ["Sb", "4l", 0, 0.5, 0.3258]]}}, "notes_on_the_results": {"notes": ["The formation energy is relative to fcc Pd (ferromagnetic in r²SCAN, unlike the real metal; the moments lower that metal by about 10 meV per Pd atom), fcc Pt, α-Ga and rhombohedral Sb.", "No lower state came from starting with parallel or opposed spins."]}, "run_times": {"relaxation_and_ground_state": ["The learned potential PET-MAD, first guess at the structure, which DFT may not use (12 atoms): 11 s on 4 vCPUs (AMD EPYC).", "Our DFT code, r²SCAN single point, 8 runs (12 atoms): from 13 s (200 k-points, light settings) to 69 s (196 k-points, spin-polarised, light settings) on 4 vCPUs, summing to 3.6 min.", "Our DFT code, r²SCAN single point, 5 runs: from 9 s (12 atoms, 486 k-points) to 32 s (24 atoms, 98 k-points, spin-polarised, light settings) on 16 vCPUs, summing to 2.0 min.", "Our DFT code, r²SCAN relaxation, 2 runs (12 atoms): 22 s (196 k-points, 6 steps) and 25 s (486 k-points, 5 steps) on 16 vCPUs (Intel Xeon).", "Our DFT code, r²SCAN single point with band energies (12 atoms, 300 k-points, bands at 213 k-points): 40 s on 16 vCPUs (Intel Xeon).", "Our DFT code, r²SCAN single point with density of states (12 atoms, 128 k-points, 1,024-point k-mesh for the density of states): 11 s on 16 vCPUs (AMD EPYC).", "Our DFT code, r²SCAN+SOC single point with density of states (12 atoms, 128 k-points, 1,024-point k-mesh for the density of states): 52 s on 16 vCPUs (Intel Xeon).", "Together these used 87 vCPU-minutes."]}}